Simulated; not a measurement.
{"formula": "C18H10BrFNNiS10", "space_group": "P1", "property": "magnetic ground state among collinear orders", "method": {"name": "r²SCAN+rVV10", "program": "dft", "known_error": "On insulators without a U in our tests, it told rightly whether a magnet has a net moment or is an antiferromagnet in 124 of 135, missed measured ordered moments by 0.4 μB on average, and gave an order to 9 of 22 that really have none. Its competing phases and elements may have used any of our builds. Put on one zero, their energies agreed within 0.13 meV per atom in nine of ten, but about one magnetic run in fifty ended in another state."}, "notes": ["The moments are spins alone, and a site's is that within a sphere whose radius is about 0.4 of its atom's shortest bond.", "A label such as S2 counts that element's sites, in the structure's order."], "caution": "Some of these results are doubtful; see the notes after them.", "structure": {"cell": {"a": 6.177, "b": 9.466, "c": 11.38, "alpha": 67.42, "beta": 77.56, "gamma": 88.72}, "sites": [["N", "1a", 0.0084, 0.0028, -0.0052], ["H", "1a", 0.2346, 0.9771, 0.8394], ["H", "1a", 0.2278, 0.1138, 0.1907], ["H", "1a", 0.3053, 0.1228, 0.9651], ["H", "1a", 0.3612, 0.4818, 0.5254], ["H", "1a", 0.3959, 0.2204, 0.6857], ["H", "1a", 0.6025, 0.8665, 0.2638], ["H", "1a", 0.6501, 0.4127, 0.6562], ["H", "1a", 0.7078, 0.8808, 0.0354], ["H", "1a", 0.8666, 0.9864, 0.3441], ["H", "1a", 0.9528, 0.9291, 0.8526], ["Ni", "1a", 0.4992, 0.9958, 0.5487], ["C", "1a", 0.0047, 0.4613, 0.5813], ["C", "1a", 0.0467, 0.1707, 0.7629], ["C", "1a", 0.0654, 0.0121, 0.8582], ["C", "1a", 0.1064, 0.0622, 0.1609], ["C", "1a", 0.1532, 0.068, 0.0354], ["C", "1a", 0.2152, 0.4103, 0.5899], ["C", "1a", 0.2334, 0.2646, 0.6807], ["C", "1a", 0.3338, 0.2682, 0.349], ["C", "1a", 0.3717, 0.5536, 0.1861], ["C", "1a", 0.4562, 0.6714, 0.7561], ["C", "1a", 0.5351, 0.3256, 0.3508], ["C", "1a", 0.609, 0.4514, 0.9345], ["C", "1a", 0.6563, 0.7303, 0.7582], ["C", "1a", 0.76, 0.9236, 0.2014], ["C", "1a", 0.8153, 0.9311, 0.0749], ["C", "1a", 0.814, 0.3726, 0.6625], ["C", "1a", 0.8408, 0.2291, 0.7514], ["C", "1a", 0.9069, 0.99, 0.2453], ["S", "1a", 0.1823, 0.3971, 0.248], ["S", "1a", 0.244, 0.0806, 0.4426], ["S", "1a", 0.3025, 0.7801, 0.6487], ["S", "1a", 0.3281, 0.7215, 0.0776], ["S", "1a", 0.376, 0.4849, 0.8679], ["S", "1a", 0.6061, 0.5174, 0.2508], ["S", "1a", 0.6476, 0.2872, 0.0484], ["S", "1a", 0.6973, 0.2112, 0.4495], ["S", "1a", 0.7512, 0.9147, 0.6576], ["S", "1a", 0.801, 0.6075, 0.8672], ["Br", "1a", 0.9727, 0.6531, 0.4513], ["F", "1a", 0.6573, 0.1393, 0.8296]], "relaxed_in": "r²SCAN+rVV10", "starting_structure": "a measured one from the Crystallography Open Database"}, "values": {"magnetic_order": "antiferromagnetic", "kind_of_order_is_decided_in_this_method": true, "net_moment_μB_per_formula_unit": 0.0, "site_moments_μB": {"Ni": [0.26, -0.26], "S2": [0.04, -0.04], "S3": [0.04, -0.04], "S8": [0.04, -0.04], "S9": [0.04, -0.04]}, "list_of_orders": [{"order": "the ground state's order (spins opposed in none of the Ni–Ni pairs at 6.18 Å, all at 9.46 Å and none at 11.39 Å)", "energy_meV_per_magnetic_atom": -3.4}, {"order": "spins opposed in none of the Ni–Ni pairs at 6.18 Å, none at 9.46 Å and all at 11.39 Å", "energy_meV_per_magnetic_atom": -3.3}, {"order": "spins opposed in all of the Ni–Ni pairs at 6.18 Å, none at 9.46 Å and all at 11.39 Å", "energy_meV_per_magnetic_atom": -2.3}, {"order": "spins opposed in all of the Ni–Ni pairs at 6.18 Å, all at 9.46 Å and none at 11.39 Å", "energy_meV_per_magnetic_atom": -2.3}, {"order": "parallel spins", "energy_meV_per_magnetic_atom": 0}]}, "ground_state": {"method": "r²SCAN+rVV10", "program": "dft", "energy_above_hull_meV_per_atom": 264}, "notes_on_the_results": {"notes": ["By their coarse meshes of k-points, the list's energies can be several meV off.", "Spins are parallel out to 6.18 Å, and opposed in all of the Ni–Ni pairs at 9.47 Å and in all at 11.19 Å. The spins form alternating (010) layers, 8.7 Å apart. With its spins parallel, the net moment is 1.00 μB per formula unit, which counts the spin outside the spheres too.", "This is the lowest state found from nine collinear starts. The list's distances and energies, per Ni, are from rougher runs with fewer k-points, on the structure relaxed from parallel spins. With the two compared states relaxed and with the full k-points, this state lies 3.5 meV per Ni below parallel spins. The list leaves out further states, from 0.0 up.", "Other spin states of Ni were relaxed from the one that is given, of a net 1 μB per Ni, with any net moment held. They kept its symmetry, so another distortion could lower them. The state of 3 μB lies 1112 meV per Ni higher.", "In r²SCAN+rVV10, a gap as narrow as this crystal's is often half the real one, or less."]}}